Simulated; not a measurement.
{"formula": "Mg3WO6", "space_group": "R-3", "property": "lattice thermal conductivity", "of": {"temperature_K": 300}, "method": {"name": "the phonons' Boltzmann equation with three-phonon, four-phonon and isotope scattering, and wave-like tunnelling between branches, on forces from r²SCAN", "program": "The DFT code, phono3py 4.13 and FourPhonon 1.3, with our own scripts for the force constants", "known_error": "In our test of r²SCAN near 300 K on 44 crystals that are bonded in three dimensions, it lay typically 13% above single crystals' measured values and 50% above polycrystals', and one in ten was off by a factor of 2."}, "notes": ["The crystal is taken as perfectly ordered, and any mixing of its elements on one kind of site, as in a solid solution, would usually lower the conductivity, and greatly if their masses differ widely.", "The conductivity is a mean over directions, for the perfect lattice as it is at 0 K, whether or not that survives to this temperature.", "The force constants were fitted to the forces in 70 randomly displaced supercells, with Born charges found by perturbation theory with r²SCAN.", "The strongest bonds set the cubic forces' share, which says little of a loosely held atom.", "The carriers' medians are weighted by the heat that each mode carries, and that of the free path needn't be the product of the other two. These medians follow whichever modes still carry the heat, so more scattering can raise them.", "Branches are counted from the lowest at each wavevector.", "The phonons' mesh has 375 wavevectors, and a listed mode's share of the heat is that of all its equivalent wavevectors together. The modes nearest Γ also stand for the longer waves that the mesh misses, so their shares, and those of the lowest frequencies, depend on the mesh.", "Tunnelling between branches is in the conductivity, and is left out of the shares of the heat and of the medians.", "The grains' walls are taken to scatter every phonon. The values by axis within one grain have the bulk crystal's tunnelling.", "An element's sites are numbered in the order in which the structure lists them.", "Wavevectors q are in the reciprocal axes of the conventional cell.", "The values leave out spin–orbit coupling.", "The remaining notes are on the crystal's structure and ground state.", "In a wide-gap oxide of Ti, V, Nb, Ta, Mo or W, the gap in r²SCAN is typically 0 to 15% below the measured edge of absorption, by our tests.", "With spin–orbit coupling a gap in r²SCAN is usually too narrow, so it needn't be nearer the real one than the gap without."], "values": {"conductivity_W_per_m_K": 3.6, "conductivity_by_axis_W_per_m_K": {"a": 3.8, "b": 3.8, "c": 3.4}, "isotopically_pure_conductivity_W_per_m_K": 3.7, "conductivity_in_100_nm_grains_W_per_m_K": 2.8, "conductivity_by_axis_within_one_100_nm_grain_W_per_m_K": {"a": 3.0, "b": 3.0, "c": 2.5}, "frequency_below_which_heat_is_carried_in_100_nm_grains_cm-1": {"50%": 74, "90%": 311}, "percent_of_heat_by_the_lowest_three_branches_in_100_nm_grains": 66, "lattice_thermal_diffusivity_mm2_per_s": 1.3, "isochoric_heat_capacity_MJ_per_m3_K": 2.83, "heat_carriers": {"median_free_path_nm": 29, "median_speed_km_per_s": 3.4, "median_lifetime_ps": 7.3, "percent_of_heat_capacity_that_carries_half_the_heat": 0.45}, "frequency_below_which_heat_is_carried_cm-1": {"50%": 61, "90%": 251}, "percent_of_heat_by_frequency_cm-1": {"0 to 50": 34, "50 to 100": 42, "100 to 150": 8, "150 to 200": 2, "200 to 250": 3, "250 to 300": 2, "300 to 350": 3, "350 to 400": 2, "over 400": 3}, "percent_of_heat_by_branch": {"1": 21, "2": 33, "3": 21, "4": 3, "5": 4, "6": 3, "7 to 60": 15}, "modes_that_carry_the_most_heat": [{"branch": 2, "at": "q = (1/5, 0, 0)", "equivalent_wavevectors": 6, "frequency_cm-1": 38, "speed_km_per_s": 4.1, "lifetime_ps": 28, "percent_of_heat": 9.9}, {"branch": 3, "at": "q = (1/5, 0, 0)", "equivalent_wavevectors": 6, "frequency_cm-1": 60, "speed_km_per_s": 6.3, "lifetime_ps": 8.5, "percent_of_heat": 7.0}, {"branch": 3, "at": "q = (0, 1/5, 1/5)", "equivalent_wavevectors": 6, "frequency_cm-1": 75, "speed_km_per_s": 6.2, "lifetime_ps": 7.7, "percent_of_heat": 4.9}, {"branch": 2, "at": "q = (0, 0, 1/5)", "equivalent_wavevectors": 2, "frequency_cm-1": 25, "speed_km_per_s": 3.8, "lifetime_ps": 48, "percent_of_heat": 3.5}, {"branch": 1, "at": "q = (0, 0, 1/5)", "equivalent_wavevectors": 2, "frequency_cm-1": 25, "speed_km_per_s": 3.8, "lifetime_ps": 48, "percent_of_heat": 3.5}, {"branch": 1, "at": "q = (1/5, 0, 1/5)", "equivalent_wavevectors": 6, "frequency_cm-1": 38, "speed_km_per_s": 3.4, "lifetime_ps": 17, "percent_of_heat": 3.3}, {"branch": 3, "at": "q = (1/5, 0, 1/5)", "equivalent_wavevectors": 6, "frequency_cm-1": 71, "speed_km_per_s": 6.0, "lifetime_ps": 5.3, "percent_of_heat": 3.2}, {"branch": 2, "at": "q = (1/5, 0, 1/5)", "equivalent_wavevectors": 6, "frequency_cm-1": 43, "speed_km_per_s": 4.1, "lifetime_ps": 9.8, "percent_of_heat": 2.8}], "heat_capacity_weighted_anharmonic_linewidth_percent_of_frequency": 3.8, "cubic_forces_at_classical_thermal_displacements_percent_of_harmonic": 15, "four_phonon_percent_of_heat_carrying_phonons_scattering": 8, "tunnelling_percent_of_conductivity": 22}, "structure": {"cell": {"a": 8.619, "c": 10.155}, "sites": [["Mg", "18f", 0.0423, 0.2698, 0.2075], ["W", "3a", 0, 0, 0], ["W", "3b", 0, 0, 0.5], ["O", "18f", 0.0211, 0.1862, 0.8859], ["O", "18f", 0.0248, 0.1979, 0.3974]], "relaxed_in": "r²SCAN", "starting_structure": "a calculated one from the Alexandria database"}, "ground_state": {"method": "r²SCAN", "program": "dft", "energy_above_hull_meV_per_atom": 33, "magnetic_order": "none"}, "notes_on_the_results": {"notes": ["The conductivity would be 7% higher without four-phonon scattering, and unchanged in the relaxation-time approximation.", "Our own correction for the longest sound waves, which phono3py's mesh samples poorly, gives 14% of the conductivity.", "Tunnelling isn't calculated again for the mean values without four-phonon scattering, with one isotope of each element and in grains, but is held at 0.80 W/(m K).", "By the fitted force constants, the lowest optical mode at Γ is 101 cm⁻¹, moving the atoms mostly perpendicular to c, with 71% of its kinetic energy on W (36% on W1 and 35% on W2), 16% on Mg and 13% on O; and the lowest mode of the waves that double the cell, at q = (0, 1/2, 1), is 73 cm⁻¹, with 73% of its kinetic energy on W (51% on W2 and 22% on W1), 15% on Mg and 12% on O.", "A separate calculation of its harmonic spectrum, by frozen waves, found no imaginary mode at its own wavevectors."]}, "run_times": {"this_property": ["Drawing of randomly displaced supercells: 2 s on 4 vCPUs (AMD EPYC).", "r²SCAN single point, 68 runs: from 7 s (80 atoms, 4 k-points) to 28 s (100 atoms, 2×2×2 k-mesh) on 16 vCPUs (AMD EPYC), summing to 15 min.", "r²SCAN single point, 6 runs (60 atoms, 4 k-points): 12 to 14 s each on 4 vCPUs (AMD EPYC), summing to 79 s.", "r²SCAN DFPT permittivity and Born charges with their ground state (20 atoms, 54 k-points, further k-points of its own for the field's response): 14 s on 16 vCPUs (AMD EPYC).", "phono3py and FourPhonon, phonon Boltzmann transport with three-phonon scattering and randomly sampled four-phonon processes, after a fit of force constants to given forces (20 atoms, 375 three-phonon q-points): 5.0 min on 16 vCPUs (Intel Xeon).", "Together these used 5.5 vCPU-hours."]}}